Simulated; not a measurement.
{"reaction": "S(NMe2) → S + NMe2", "what": "Loss of NMe2 from (dimethylamido)sulfur as a radical, in the gas", "ligands": {"NMe2": "dimethylamido"}, "about": "Each species is calculated as one uncharged molecule in vacuum, in its lowest form found, whatever its form in a real solid, liquid or vapour. Molecules are chosen to fill series, and some have never been made.", "series": ["Loss of NMe2 from M(NMe2) as a radical, in the gas", "Loss of X from SX as a radical, in the gas"], "method": {"program": "The DFT code, in Gaussian basis sets, with all electrons and scalar relativity (X2C).", "structures": "Shapes, conformers and spins were searched with the learned potential OrbMol-v2. The lowest few of each spin were then relaxed in PBE0-D3(BJ), which also gave the harmonic vibrations. That used x2c-TZVPPall on C and H, and the energies' basis on other atoms.", "energies": "Single points on those structures, each with a search for lower electronic states, in x2c-TZVPPall (quadruple zeta from K on) with added diffuse functions, and with no counterpoise correction. Open shells are unrestricted, and so is a singlet where that lowers it. Each species has the spin that is lowest in ωB97M-V, which is the main method. ωB97M(2) is a double hybrid.", "CCSD(T)": "On restricted Hartree–Fock orbitals, in x2c-TZVPPall, plus MP2's change on going to x2c-QZVPPall with added diffuse functions. Hf to Hg instead have cc-pwCVTZ-PP and cc-pwCVQZ-PP, with core potentials. The valence is correlated, with any shells just under it, and the rest is frozen. It isn't extrapolated to a complete basis.", "thermal_terms": "An ideal gas at 1 bar, of rigid rotors with PBE0-D3(BJ)'s unscaled harmonic vibrations. The entropy of modes under about 100 cm⁻¹ is damped by Grimme's formula. Only one conformer counts, so entropies and free energies of floppy molecules are rough. All the methods share these terms, and the spin–orbit shift.", "charges_and_bond_orders": "Intrinsic charges and spin populations come from the DFT code's own form of intrinsic atomic orbitals, and bond orders are Wiberg–Mayer indices in similar orbitals.", "spin_orbit_coupling": "Only degenerate radicals' first-order lowering is counted, from their PBE0 orbitals, or for a free atom from the DFT code's built-in PBE atom."}, "check_against_measurements": "This reaction counts as unchecked, as the check had too few cases like it. On 36 measured main-group bond enthalpies (nearly all to H, halogens or alkyls, and none of them to Ga or In), ωB97M-V is off by a mean of 10 kJ/mol (3.1%), and passes the marks that were set beforehand.", "check_of_the_search": "Of 139 random reactions that were searched again, with 2.5 times the effort and other random starts, 0 of 263 species and 2 of 32 saddles came out over 4 kJ/mol lower. The largest fall in a barrier was 41 kJ/mol (13%). The reaction enthalpies moved by a mean of 0.1 kJ/mol (0.04%). That leaves out 1 whose repeat hadn't ended.", "products_less_reactants": {"enthalpy_at_298_K_kJ_per_mol": {"ωB97M-V": 321.0, "PBE0-D3(BJ)": 317.3, "r²SCAN-D4": 309.4, "ωB97M(2)": 316.9, "CCSD(T)": 304.3}, "agreement": "The 5 values agree on its sign. They span 17 kJ/mol, or 5% of ωB97M-V's.", "its_parts_kJ_per_mol": {"ωB97M-V electronic energy": 332.9, "spin–orbit shift": -2.5, "PBE0-D3(BJ) zero-point energy": -13.5, "heating to 298 K": 4.0}, "PBE0-D3(BJ)_entropy_at_298_K_J_per_mol_K": 133, "ωB97M-V_Gibbs_energy_at_1_bar_kJ_per_mol": {"298 K": 281, "500 K": 254, "700 K": 226}, "D3(BJ)_dispersion's_part_of_PBE0's_value_kJ_per_mol": 6.8}, "the_broken_bond_in_PBE0-D3(BJ)": {"ligand": "NMe2", "distances_Å": {"S–N": 1.632}, "bond_order": 1.34, "relaxed_force_constant_N_per_m": 541, "ligand's_intrinsic_charge_e": 0.05, "ligand's_Bader_charge_e": -0.31, "electronic_energy_to_part_the_unrelaxed_fragments_kJ_per_mol": 331, "their_relaxation_afterwards_kJ_per_mol": {"the rest": 0, "the ligand": -3}}, "ceilings_on_the_rate": {"method": "A rough ceiling, as no path was searched: the equilibrium constant, times the rate at which the two products would rejoin if every collision of hard spheres 5 Å across did so, and at most kT/h. A barrier to rejoining, a change of spin or the need to line up makes the real rate lower, perhaps by powers of ten. It's the forward rate alone, in the high-pressure limit, so a small molecule at a reactor's pressure can be far slower, and a surface far faster. The rates aren't checked against measurements, and an error of 10 kJ/mol changes one 8-fold at 300 °C. The methods share their entropies, whose error can be tenfold too, and isn't in the spread.", "200 °C": {"log10_of_the_rate_per_s": {"ωB97M-V": -18.5, "PBE0-D3(BJ)": -18.1, "r²SCAN-D4": -17.2, "ωB97M(2)": -18.0, "CCSD(T)": -16.6}, "spread_across_methods_in_powers_of_ten": 1.8, "in_ωB97M-V": {"set_by": "the products' parting", "ΔH_kJ_per_mol": 322, "log10_of_the_prefactor_of_exp(−ΔH/RT)_per_s": 17.1}}, "300 °C": {"log10_of_the_rate_per_s": {"ωB97M-V": -12.3, "PBE0-D3(BJ)": -11.9, "r²SCAN-D4": -11.2, "ωB97M(2)": -11.9, "CCSD(T)": -10.8}, "spread_across_methods_in_powers_of_ten": 1.5, "in_ωB97M-V": {"set_by": "the products' parting", "ΔH_kJ_per_mol": 323, "log10_of_the_prefactor_of_exp(−ΔH/RT)_per_s": 17.1}}, "400 °C": {"log10_of_the_rate_per_s": {"ωB97M-V": -7.9, "PBE0-D3(BJ)": -7.6, "r²SCAN-D4": -7.0, "ωB97M(2)": -7.6, "CCSD(T)": -6.6}, "spread_across_methods_in_powers_of_ten": 1.3, "in_ωB97M-V": {"set_by": "the products' parting", "ΔH_kJ_per_mol": 323, "log10_of_the_prefactor_of_exp(−ΔH/RT)_per_s": 17.1}}}, "species": [{"species": "S(NMe2)", "name": "(dimethylamido)sulfur", "formula": "C2H6NS", "spin": "doublet", "⟨S²⟩_in_ωB97M-V": 0.754, "starts_relaxed": {"by the learned potential": 16, "by DFT, until clearly higher": 1}, "in_PBE0-D3(BJ)": {"bonds_to_the_centre": [{"ligand": "NMe2", "count": 1, "distances_Å": {"S–N": 1.632}, "bond_order": 1.34, "relaxed_force_constant_N_per_m": 541, "ligand's_intrinsic_charge_e": 0.05}], "centre's_charge_e": {"intrinsic": -0.05, "Bader": 0.31}, "centre's_intrinsic_spin_population": 0.61, "dipole_moment_D": 3.12, "highest_filled_level_eV": -5.75, "orbital_gap_eV": 3.49, "zero_point_energy_kJ_per_mol": 216.2, "entropy_at_298_K_J_per_mol_K": 314, "strongest_harmonic_infrared_bands_[cm⁻¹,km/mol]": [[1043, 24], [1248, 18], [1480, 31], [3020, 100], [3070, 51]], "atoms_Å": "S 0.000 0.000 0.000; C -0.124 1.634 -2.141; N 0.477 0.499 -1.479; C 1.554 -0.139 -2.198; H -0.928 2.024 -1.525; H -0.523 1.336 -3.116; H 0.622 2.420 -2.304; H 2.374 0.569 -2.365; H 1.204 -0.488 -3.175; H 1.919 -0.983 -1.622"}}, {"species": "S", "name": "sulfur atom", "formula": "S", "spin": "triplet", "⟨S²⟩_in_ωB97M-V": 2.003, "spins_tried": ["singlet", "triplet"], "electronic_energies_of_other_low_spins_over_this_one_kJ_per_mol": {"broken-symmetry singlet (a mixture of spins, with ⟨S²⟩ = 1.01 in ωB97M-V)": {"ωB97M-V": 44.8, "PBE0-D3(BJ)": 38.7, "r²SCAN-D4": 33.2, "ωB97M(2)": 51.6}}, "in_PBE0-D3(BJ)": {"centre's_intrinsic_spin_population": 2.0, "dipole_moment_D": 0.0, "highest_filled_level_eV": -7.4, "orbital_gap_eV": 3.05, "zero_point_energy_kJ_per_mol": 0.0, "entropy_at_298_K_J_per_mol_K": 168, "atoms_Å": "S 0.000 0.000 0.000"}}, {"species": "NMe2", "name": "dimethylaminyl radical", "formula": "C2H6N", "smiles": "C[N]C", "spin": "doublet", "⟨S²⟩_in_ωB97M-V": 0.754}], "run_times": ["search over shapes, conformers and spins, with the learned potential OrbMol-v2, 2 runs (9 to 10 atoms): 11 to 17 s each on 4 vCPUs (AMD EPYC).", "PBE0-D3(BJ) relaxations and vibrations, in the DFT code, 3 runs (1 to 10 atoms): 16 to 64 s each on 4 vCPUs (AMD EPYC).", "single points in four functionals, with PBE0's charges and bond orders, in the DFT code, 4 runs (1 to 10 atoms): 11 to 67 s each on 4 vCPUs (AMD EPYC).", "CCSD(T) in a triple-zeta basis, and MP2 in a quadruple-zeta one, in the DFT code, 2 runs (9 to 10 atoms): 28 to 100 s each on 8 vCPUs (AMD EPYC).", "CCSD(T) in a triple-zeta basis, and MP2 in a quadruple-zeta one, in the DFT code (1 atoms): 6 s on 4 vCPUs (AMD EPYC).", "PBE0-D3(BJ) single points of the two unrelaxed fragments, in the DFT code (1 atoms): 7 s on 4 vCPUs (AMD EPYC)."]}